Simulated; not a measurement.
{"formula": "TiO2", "space_group": "I4_1/amd", "property": "point defect", "of": {"defect": "Zr on Ti's site"}, "method": {"name": "r²SCAN supercell at one k-point, searched from several starting structures in PBEsol, corrected for its size, and set against HSE06's band edges, with the energies of the states that are stable or nearly so from a larger supercell of 144 atoms", "program": "VASP 6.6.1, with our DFT code for the band edges and the permittivity, and pydefect 0.10.1 for the correction", "known_error": "Twenty-nine levels of Ti to Cu, nearly all in tetrahedral semiconductors, were 0.2 eV from measured ones on average, but both in gaps of over 3.5 eV were 0.8 too high; formation energies were 0.5 eV off for Schottky and Frenkel pairs, nearly all in halides, and a like calculation of neutral oxygen vacancies was 0.8 eV off; those tests had no larger supercell and no 4d or 5d guest."}, "notes": ["Charges from +2 to −2 were calculated, in a supercell of 72 atoms whose images lie 9.6 Å apart. There, at one mean-value k-point, away from Γ, VASP relaxed 18 defect structures with PBEsol, and then, with r²SCAN, the best at each charge that the defect held. A relaxation stops, often at its first step in the second functional, once it is predicted to gain under 4 meV more in the first or 8 meV in the second, and that gain is counted. One that runs out of steps may have up to 50 meV left. The size correction (after Kumagai and Oba) uses a static permittivity of 27 to 57 by axis.", "Where Zr has a partly filled d or f shell, its levels are less sure, since r²SCAN misplaces such a shell.", "O₂ is taken as no richer than at 1000 K and 1 bar, and all else is at 0 K.", "An electron that might trap itself beside it wasn't sought. This Zr has no valence electron left to give once the defect's charge is 0, so at +2 the further holes are on the host's atoms. Only the nearest neighbours are listed, so longer bonds may be left out. In such a compound of Ti, HSE06's gap may be too wide as well as too narrow, and the levels' depths err with it. The edges' error also passes into the formation energies of charged states, and of those with a shallow or localised carrier.", "The remaining notes are on the crystal's structure and ground state.", "The gap in r²SCAN is typically 20 to 30% too narrow, by our tests."], "caution": "Some of these results are doubtful; see the notes after them.", "structure": {"origin_choice": 2, "cell": {"a": 3.778, "c": 9.583}, "sites": [["Ti", "4a", 0, 0.75, 0.125], ["O", "8e", 0, 0.25, 0.0823]], "relaxed_in": "r²SCAN", "starting_structure": "a measured one from the Crystallography Open Database"}, "values": {"host_band_gap_eV": 3.64, "stable_charges": [0], "further_charges_may_be_stable": true, "transition_levels": [], "formation_energy_with_fermi_level_at_valence_band_top_eV": {"0": 0.46}, "formation_energy_with_fermi_level_in_mid_gap_eV": 0.46, "growth_for_these_energies": {"favours_the_defect": "most", "chemical_potentials_from_elements_at_0_K_eV": {"Zr": -3.22, "Ti": -1.98}, "in_equilibrium_with": ["solid ZrO₂ from the Materials Project"]}}, "ground_state": {"method": "r²SCAN", "program": "our DFT code", "energy_above_hull_meV_per_atom": 0, "magnetic_order": "none"}, "notes_on_the_results": {"notes": ["Aligned by the mean electrostatic potential, HSE06's valence-band top lies 0.63 eV below r²SCAN's, and its conduction-band bottom 0.49 eV above r²SCAN's, whose gap is 2.51 eV with the supercell's settings. Unless it is said below, a deep level stays put while those edges move, so its depth changes by that edge's shift.", "With r²SCAN, VASP also relaxed the states that are stable or nearly so in a larger supercell, of 144 atoms whose images lie 12.2 Å apart, and corrected them likewise. That changed their energies by +0.10 eV at +2, +0.02 eV at +1 with the hole trapped and −0.01 eV at 0. The results include those changes, while the structures, the relaxation that follows a capture and any other state's energy are the first cell's. Counting from the valence-band top, the first cell alone gave (+2/+1) unsettled at 0.23 eV; (+1/0) at 0.48 eV. Not all of that is settled.", "The charges' crossing (+2/0) lies 0.30 eV above the valence-band top.", "At a charge of 0, it has 6 O at 2.02 to 2.12 Å, where Ti had 6 O at 1.93 to 1.99 Å. At a charge of +2, it has 6 O at 1.96 to 2.13 Å, where Ti had 6 O at 1.93 to 1.99 Å, and 2 O atoms have moved 0.8 Å off their sites, and two O have formed a bond of 1.51 Å. At a charge of +1 the defect has the localised hole. 65% of its orbital is on one O. The O's 2 bonds to Ti, of 1.95 Å, lengthen by 0.12 Å, and its bond to Zr, of 2.11 Å, lengthens by 0.13 Å.", "The following capture's numbers are only for information, and aren't settled, since the energy of one of its two charges isn't. At a charge of +1 the defect can capture an electron from the conduction-band bottom, which frees 3.18 eV. The atoms then move, by 2.0 amu^½ Å in mass-weighted distance, and give 1.03 eV to phonons, so the emission peaks at 2.16 eV. Of that relaxation, 0.26 eV is the correction for the cell's size, mostly for the ions' polarisation beyond it. The motion and its forces are only those within the cell. By the forces that set off that motion, the phonons' mean energy is 61 meV, and so the Huang–Rhys factor is 17. That makes the band 0.59 eV wide at half its height in the cold, and 0.65 eV at 300 K. The two states' parabolas cross 1.1 eV up, which is the classical barrier to capture without light. Any error in HSE06's gap passes into these energies.", "A hole traps itself beside it by 0.45 eV, and in the perfect crystal by 0.35 eV, so the defect hardly binds it, and the energy and levels at a charge of +1 aren't counted. Whether a charge more positive than 0 is stable isn't known, since that turns on an energy that this method can't give.", "These numbers aren't settled, and are only for information. With the Fermi level at the valence-band top, the formation energy came out at −0.14 eV at a charge of +2 and 0.01 eV at +1. A localised carrier's energy is from an orbital of the distorted cell without it, and moves with its band edge from r²SCAN to HSE06. Counted from the valence-band top, the runs put the level (+2/+1) at 0.14 eV and the level (+1/0) at 0.45 eV.", "This defect has settled charges or levels only in r²SCAN, so no other functional confirms them. The defect wasn't calculated in DD-RSH-CAM."]}, "run_times": {"this_property": ["Our DFT code, r²SCAN single point (6 atoms, 147 k-points): 3 s on 4 vCPUs (AMD EPYC).", "Our DFT code, HSE06 single point with band energies (6 atoms, 147 k-points, bands at 5 k-points): 23 s on 16 vCPUs (AMD EPYC).", "Our DFT code, r²SCAN single point with band energies (6 atoms, 243 k-points, bands at 4 k-points): 7 s on 4 vCPUs (AMD EPYC).", "Our DFT code, r²SCAN DFPT Γ-point phonons, permittivity and Born charges with their ground state (6 atoms, 200 k-points, further k-points of its own for the field's response): 23 s on 4 vCPUs (Intel Xeon).", "pydefect, finite-size charge corrections, 22 runs: 2 to 5 s each on 4 vCPUs (AMD EPYC), summing to 53 s.", "Its runs, timed or not, include those on the perfect crystal, and any on an element, but not those behind its hull of competing phases."]}}